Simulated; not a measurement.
{"formula": "Cu2GaAlTe4", "space_group": "I-4", "property": "point defect", "of": {"defect": "Si on Ga's site"}, "method": {"name": "DD-RSH-CAM supercell at one k-point, with the atoms held where r²SCAN+rVV10 left them after a search in PBEsol, and corrected for its size", "program": "VASP 6.6.1, with our DFT code for the band gap and the permittivities, and pydefect 0.10.1 for the correction", "known_error": "Seventeen donors' levels were 0.19 eV from measured ones on average, but the six deeper than 0.1 eV were 0.4 off and the worst 1.7."}, "notes": ["Charges from +1 to −1 were calculated, in a supercell of 48 atoms whose images lie 11.2 Å apart. There, at one mean-value k-point, away from Γ, VASP relaxed nine defect structures with PBEsol, and then, with r²SCAN+rVV10, the best at each charge that the defect held. A relaxation stops, often at its first step in the second functional, once it is predicted to gain under 4 meV more in the first or 8 meV in the second, and that gain is counted. One that runs out of steps may have up to 50 meV left. The size correction (after Kumagai and Oba) uses a static permittivity of 11.4 to 12.0 by axis.", "The remaining notes are on the crystal's structure and ground state.", "r²SCAN+rVV10 puts Cu's and Ag's filled d levels too high, so such a compound's gap is typically 0.6 to 1.1 eV too narrow, and can close.", "With spin–orbit coupling a gap in r²SCAN+rVV10 is usually too narrow, so it needn't be nearer the real one than the gap without."], "caution": "Some of these results are doubtful; see the notes after them.", "values": {"host_band_gap_eV": 1.9, "stable_charges": [1, 0, -1], "transition_levels": [{"charges": "+1/0", "above_valence_band_eV": 1.33, "below_conduction_band_eV": 0.57}, {"charges": "0/-1", "above_valence_band_eV": 1.38, "below_conduction_band_eV": 0.52}]}, "structure": {"cell": {"a": 6.009, "c": 11.95}, "sites": [["Cu", "2a", 0, 0, 0], ["Cu", "2c", 0, 0.5, 0.25], ["Ga", "2b", 0, 0, 0.5], ["Al", "2d", 0, 0.5, 0.75], ["Te", "8g", 0.2395, 0.2497, 0.1253]], "relaxed_in": "r²SCAN+rVV10", "starting_structure": "a calculated one from the Open Quantum Materials Database"}, "ground_state": {"method": "r²SCAN+rVV10", "program": "our DFT code", "energy_above_hull_meV_per_atom": 1, "magnetic_order": "none"}, "notes_on_the_results": {"notes": ["VASP then ran DD-RSH-CAM on three of the defect's structures and on the perfect cell, with the atoms held. Those are the states that were stable in r²SCAN or might become so, and the hybrid hasn't tested any other charge. The valence-band top is the perfect cell's highest level, moved by r²SCAN's step from its k-point to the true top, and the gap of 1.9 eV is DD-RSH-CAM's by our DFT code. These values leave out spin–orbit coupling, which narrows the ground state's gap by 0.16 eV. DD-RSH-CAM's share of exact exchange falls from 100% at short range to 10% at long range, which is the inverse of the crystal's electronic permittivity, and is half way between at 0.4 Å. In our tests DD-RSH-CAM gives Cu₂O its measured gap, but makes those of CuCl, CuBr and CuI 0.5 to 0.8 eV too wide.", "As the Fermi level rises through the gap, the defect's charge goes from +1 to 0, then −1. (+1/0) lies 1.33 eV above the valence-band top and 0.57 eV below the conduction-band bottom. (0/−1) lies 1.38 eV above the valence-band top and 0.52 eV below the conduction-band bottom.", "Counting from the valence-band top, the study from r²SCAN+rVV10's energies, in HSE06's gap of 1.6 eV, has (+1/0) at 1.12 eV; (0/−1) at 1.13 eV. That puts (+1/0) 0.47 eV and (0/−1) 0.45 eV below HSE06's conduction-band bottom.", "At a charge of +1, it has 4 Te at 2.58 Å, where Ga had 4 Te at 2.64 Å. At a charge of 0, with one unpaired electron and 80% of the atoms' spin on one Si and four Te, it has 4 Te at 2.67 Å, where Ga had 4 Te at 2.64 Å. At a charge of −1, it has 2 Cu at 2.66 Å, 3 Te at 2.69 to 2.79 Å and 1 Al at 3.02 Å, where Ga had 4 Te at 2.64 Å (of which 1 Te is now 4.39 Å away), and lies 2.0 Å off the site.", "At a charge of −1 it has moved so far that it is really an interstitial beside a vacancy. Only the nearest neighbours are listed, so longer bonds may be left out.", "The charge 0 is stable by only 0.02 eV, which is within this method's error, so it may not be stable at all."]}, "run_times": {"this_property": ["Our DFT code, r²SCAN DFPT permittivity and Born charges with their ground state (8 atoms, 5×5×5 k-mesh, 8×8×8 k-mesh for the density and further k-points of its own for the field's response): 97 s on 16 vCPUs (Intel Xeon).", "Our DFT code, RPA@r²SCAN dielectric matrix at one q-point with its ground state (8 atoms, 4 k-points, 900 empty bands, 150 eV screening cutoff): 25 s on 16 vCPUs (AMD EPYC).", "Our DFT code, DD-RSH-CAM single point (8 atoms, 75 k-points): 68 s on 16 vCPUs (AMD EPYC).", "Our DFT code, DD-RSH-CAM's screened stand-in single point with band energies (8 atoms, 75 k-points, bands at 4 k-points): 2.5 min on 16 vCPUs (AMD EPYC).", "Our DFT code, r²SCAN single point, 2 runs (8 atoms): 13 s (4×4×4 k-mesh) and 22 s (200 k-points) on 4 vCPUs.", "Our DFT code, r²SCAN single point with band energies, 3 runs (8 atoms): from 12 s (5×5×5 k-mesh, bands at 4 k-points) to 27 s (4×4×4 k-mesh, bands at 62 k-points) on 4 vCPUs (AMD EPYC), summing to 55 s.", "Our DFT code, HSE06 single point with band energies (8 atoms, 75 k-points, bands at 4 k-points): 96 s on 16 vCPUs (AMD EPYC).", "Our DFT code, r²SCAN DFPT Γ-point phonons, permittivity and Born charges with their ground state (8 atoms, 5×5×5 k-mesh, 8×8×8 k-mesh for the density and further k-points of its own for the field's response): 89 s on 16 vCPUs (AMD EPYC).", "pydefect, finite-size charge corrections, 13 runs: 2 to 3 s each on 4 vCPUs, summing to 29 s.", "Its runs, timed or not, include those on the perfect crystal, and the semilocal search for the defect's structures."]}}